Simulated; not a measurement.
{"formula": "Sr2LaF7", "space_group": "P3m1", "property": "electronic permittivity and Born charges", "method": {"name": "HSE06 perturbation theory, with the ions held, on the structure from r²SCAN", "program": "dft", "known_error": "In our tests of HSE06 on 19 crystals without moments, the electronic permittivity was typically 2% from the measured one, and at worst 35% too low."}, "notes": ["The indices and the reflectance, at normal incidence, hold well below the gap and above the vibrations, and the polarisability is by Clausius and Mossotti's relation. A single permittivity is a mean over directions, and the single index and the reflectance follow from the mean electronic permittivity. The principal indices are listed lowest first, and the birefringence is their spread.", "Tensors have x along a and y in the plane of a and b, and a Born tensor is that of the atom at its site's listed position, with a row for each direction of the field. An element's sites are numbered in the structure's order.", "The structure's stability wasn't tested in HSE06.", "The remaining notes are on the crystal's structure and ground state.", "The gap of a halide in r²SCAN is typically 25 to 35% too narrow, by our tests."], "values": {"electronic_permittivity": 2.33, "refractive_index": 1.53, "principal_refractive_indices": [1.516, 1.534, 1.534], "birefringence": 0.018, "reflectance_below_the_gap": 0.044, "electronic_polarisability_Å3_per_formula_unit": 10.9, "electronic_permittivity_tensor": [[2.35, 0, 0], [0, 2.35, 0], [0, 0, 2.3]], "born_charges_e": [{"site": "Sr1", "mean": 2.45, "tensor": [[2.33, 0, 0], [0, 2.33, 0], [0, 0, 2.7]]}, {"site": "Sr2", "mean": 2.49, "tensor": [[2.52, 0, 0], [0, 2.52, 0], [0, 0, 2.43]]}, {"site": "La", "mean": 3.97, "tensor": [[4.24, 0, 0], [0, 4.24, 0], [0, 0, 3.44]]}, {"site": "F1", "mean": -1.24, "tensor": [[-1.16, 0, 0], [0, -1.16, 0], [0, 0, -1.39]]}, {"site": "F2", "mean": -1.28, "tensor": [[-1.39, 0, 0], [0, -1.39, 0], [0, 0, -1.06]]}, {"site": "F3", "mean": -1.28, "tensor": [[-1.28, 0, 0], [0, -1.28, 0], [0, 0, -1.29]]}, {"site": "F4", "mean": -1.22, "tensor": [[-1.2, 0, 0], [0, -1.2, 0], [0, 0, -1.26]]}, {"site": "F5", "mean": -1.39, "tensor": [[-1.75, 0, 0], [0, -1.75, 0], [0, 0, -0.66]]}, {"site": "F6", "mean": -1.26, "tensor": [[-1.19, 0, 0], [0, -1.19, 0], [0, 0, -1.41]]}, {"site": "F7", "mean": -1.24, "tensor": [[-1.12, 0, 0], [0, -1.12, 0], [0, 0, -1.48]]}]}, "structure": {"cell": {"a": 4.104, "c": 10.17}, "sites": [["Sr", "1a", 0, 0, 0], ["Sr", "1b", "1/3", "2/3", 0.3318], ["La", "1c", "2/3", "1/3", 0.6493], ["F", "1a", 0, 0, 0.2393], ["F", "1a", 0, 0, 0.5213], ["F", "1a", 0, 0, 0.7627], ["F", "1b", "1/3", "2/3", 0.0791], ["F", "1b", "1/3", "2/3", 0.6272], ["F", "1c", "2/3", "1/3", 0.4062], ["F", "1c", "2/3", "1/3", 0.901]], "relaxed_in": "r²SCAN", "starting_structure": "a calculated one from the Alexandria database"}, "ground_state": {"method": "r²SCAN", "program": "dft", "energy_above_hull_meV_per_atom": 46, "magnetic_order": "none"}, "run_times": {"this_property": ["HSE06 single point (10 atoms, 36 k-points): 12 s on 16 vCPUs (Intel Xeon).", "HSE06 DFPT permittivity and Born charges with their ground state (10 atoms, 36 k-points, further k-points of its own for the field's response): 64 s on 16 vCPUs (Intel Xeon).", "Together these used 20 vCPU-minutes."]}}